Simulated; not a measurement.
{"formula": "Y3Fe8Co", "space_group": "R-3m", "property": "Bader charges", "method": {"name": "r²SCAN, with Bader's analysis of the density", "program": "our DFT code", "known_error": "In our tests on over 100 crystals, our DFT code's and VASP's mean charges of an element differed by 0.01 e in the median, and by about 0.3 e at most, in perchlorates, where our DFT code's match a calculation with all the electrons."}, "notes": ["Sites are numbered by element in the order of the structure's list, and are given only where an element's atoms differ by 0.05 e or more.", "A Bader charge is not an oxidation state: in a salt it's usually smaller, and in an alloy it also counts how the atoms share the space.", "Our own script averages the atoms' charges, and gives any maximum of the density on a bond between two like atoms of a non-metal or metalloid to those atoms.", "Electrons between the atoms, as in an electride, count as an atom's unless the density has a maximum there.", "The remaining notes are on the crystal's structure and ground state.", "r²SCAN puts the magnetic metals Cr, Fe and Co too low in energy beside many of their compounds, so one that has been made can seem unstable, most of all where that element is among its competing phases.", "r²SCAN can give a metal moments that are too large, or that the real one lacks, and can choose the wrong order."], "structure": {"cell": {"a": 5.179, "c": 24.217}, "sites": [["Y", "3a", 0, 0, 0], ["Y", "6c", 0, 0, 0.1422], ["Fe", "6c", 0, 0, 0.3327], ["Fe", "18h", 0.1657, 0.8343, 0.4144], ["Co", "3b", 0, 0, 0.5]], "relaxed_in": "r²SCAN", "starting_structure": "a calculated one from the Open Quantum Materials Database"}, "values": {"mean_charges_e": {"Y": 1.51, "Fe": -0.45, "Co": -0.92}, "charges_of_unlike_sites_e": {"Y1": 1.65, "Y2": 1.44, "Fe1": -0.37, "Fe2": -0.48}, "mean_basin_volumes_Å3": {"Y": 15.0, "Fe": 15.6, "Co": 17.2}}, "ground_state": {"method": "r²SCAN", "program": "our DFT code", "energy_above_hull_meV_per_atom": 21, "magnetic_order": "ferromagnetic"}, "run_times": {"this_property": ["Our DFT code, r²SCAN single point with Bader charges (12 atoms, 500 k-points, spin-polarised): 33 s on 16 vCPUs (AMD EPYC)."]}}